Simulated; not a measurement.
{"material": "amorphous Zr₅₁B₂₀Si₁₅P₁₄", "nominal_atomic_percent": {"B": 20.0, "P": 14.0, "Si": 15.0, "Zr": 51.0}, "how_its_cells_were_made": "The learned potential PET-MAD-S 1.6 cooled 6 melts of about 100 atoms (starting temperature 3800 to 4200 K) at 100 to 110 K/ps, with its pressure corrected to DFT's, to 45% of their starting temperature, and then to 300 K in a few ps. VASP, in r²SCAN at one k-point, without spin, then relaxed each glass's atoms and volume at 0 K. So fast a quench leaves more disorder than a real glass has, and the composition may really crystallise or unmix.", "cell": "Number 6 of 6. One cell's values scatter about the glass's.", "atoms_in_the_cell": {"B": 20, "P": 14, "Si": 15, "Zr": 51}, "structure": {"method": "A learned potential's quench, relaxed in r²SCAN by VASP.", "cubic_cell_side_angstrom": 11.953, "positions_angstrom": {"B": [[4.9, 1.62, 1.43], [7.36, 3.77, 9.73], [2.95, 8.69, 6.16], [7.71, 5.43, 9.9], [2.55, 1.57, 3.63], [2.08, 9.95, 8.88], [0.92, 3.38, 11.65], [0.8, 10.91, 9.27], [8.18, 8.92, 9.68], [0.69, 6.4, 2.16], [6.2, 5.86, 0.69], [7.01, 6.46, 11.27], [5.5, 6.68, 2.08], [7.19, 11.66, 11.52], [10.36, 2.65, 7.09], [0.01, 4.69, 4.36], [11.28, 5.78, 3.03], [0.51, 11.78, 6.18], [0.65, 4.73, 2.72], [3.4, 2.37, 2.18]], "P": [[8.5, 0.56, 10.23], [7.54, 7.45, 6.44], [5.49, 11.0, 4.35], [6.49, 2.5, 5.92], [10.96, 10.38, 9.34], [4.42, 5.53, 8.31], [10.71, 0.9, 3.16], [4.22, 9.82, 0.97], [9.35, 4.18, 6.66], [1.44, 0.39, 0.27], [9.38, 5.76, 2.24], [11.41, 5.76, 9.45], [1.66, 7.3, 6.98], [7.94, 11.38, 6.83]], "Si": [[2.9, 1.77, 5.68], [0.11, 2.52, 8.2], [3.73, 6.26, 3.13], [5.09, 11.8, 11.55], [11.38, 8.6, 0.06], [7.07, 8.66, 11.28], [4.54, 0.96, 9.34], [2.53, 6.51, 10.92], [1.42, 9.72, 3.23], [7.0, 2.15, 1.97], [3.51, 10.33, 7.59], [5.19, 4.28, 4.88], [10.67, 8.28, 5.6], [10.72, 3.04, 0.06], [9.11, 10.41, 2.4]], "Zr": [[8.15, 0.67, 4.34], [0.58, 8.08, 9.7], [3.14, 11.79, 2.03], [6.5, 2.04, 11.17], [9.25, 10.23, 11.38], [5.24, 4.86, 10.58], [9.18, 0.97, 0.89], [5.26, 0.3, 6.74], [7.68, 7.61, 1.7], [6.36, 6.62, 4.29], [1.84, 8.14, 1.13], [7.71, 3.84, 4.0], [4.76, 7.6, 11.94], [10.79, 8.12, 2.64], [9.49, 6.51, 7.91], [4.31, 3.14, 7.41], [1.66, 4.3, 9.62], [2.53, 3.96, 4.14], [7.95, 9.46, 4.56], [0.01, 4.87, 6.77], [2.79, 10.74, 10.87], [3.21, 2.12, 11.51], [5.22, 4.17, 1.96], [6.5, 7.43, 8.95], [8.16, 4.4, 0.33], [9.2, 9.32, 7.68], [11.61, 5.56, 0.27], [4.35, 8.82, 3.36], [7.82, 1.89, 8.01], [3.46, 7.96, 8.82], [6.53, 11.28, 1.86], [9.54, 6.06, 4.87], [11.11, 10.74, 4.58], [1.15, 7.09, 4.37], [9.36, 7.11, 10.76], [2.05, 0.64, 8.06], [6.93, 4.84, 7.39], [11.73, 10.92, 1.45], [2.43, 4.83, 1.03], [5.0, 1.65, 3.94], [9.79, 3.75, 9.46], [5.46, 9.15, 6.34], [2.64, 11.15, 5.11], [6.58, 10.78, 9.31], [11.7, 0.93, 10.48], [10.29, 3.44, 2.86], [10.56, 0.31, 7.54], [0.82, 2.28, 1.86], [3.84, 6.38, 5.99], [0.18, 1.95, 5.27], [0.65, 9.66, 7.07]]}}, "density": {"method": "The volume that VASP's r²SCAN gave after the learned potential's quench.", "known_error": "Against 31 measured amorphous metals it was 3% high on average, and its root-mean-square error in a change was 9%.", "g_per_cm3": 5.57}, "resistivity": {"method": "Calculated by the Kubo–Greenwood formula, in r²SCAN without spin, by our plane-wave PAW DFT code, at 500 eV on a shifted 3×3×3 mesh. The formula's delta function is broadened to a half-width of 0.1 eV at 1/e of its height. The conductivity is averaged over the axes. The structure is VASP's relaxed one, with no thermal motion, so the temperature enters only by the Fermi function. Spin–orbit coupling, localisation beyond the cell, and a real sample's impurities, voids and surfaces are left out.", "known_error": "It narrowly missed our bar on 93 measured amorphous metals with under 40% of Mn, Fe and Co. It was about 10% low on average, and the root-mean-square error of the logarithm was 26% (32% among films), against 53% for one constant. By a split made afterwards, the 71 that are based on transition metals give 21% against 28%, with 83% of clearly different pairs in the right order, where our bar is 85%. All ten that measure over 300 µΩ cm came out at 0.4 to 0.7 of that. Only one of the 93 held nitrogen, and none was a boride or phosphide of an early transition metal.", "at_300_k_microohm_cm": 241.0, "at_other_broadenings_microohm_cm": {"0.05 eV": 268.0, "0.2 eV": 236.0, "0.4 eV": 220.0}, "notes_on_the_results": {"cautions": ["The ten checked alloys that were calculated at over 200 µΩ cm came out at 0.5 to 1.4 of their measured values, and mostly too low."]}}, "density_of_states": {"method": "Our sums over the same levels, in r²SCAN without spin, by our plane-wave PAW DFT code, each broadened by exp(−x²/s²) with s = 0.15 eV, and counting both spins.", "known_error": "It wasn't checked against measurements. A measured Sommerfeld coefficient is larger than the bare one, by the electrons' coupling to vibrations and spins.", "at_the_fermi_level_per_ev_and_atom": 0.47}, "run_times": ["r²SCAN ground state and Kubo–Greenwood sums in our DFT code (100 atoms): 157 s on 16 vCPUs (AMD EPYC)."]}